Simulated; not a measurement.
{"material": "amorphous SiO₂/largely crystalline HfO₂ with an oxide layer of 50% Sr and 50% Y", "family": "dipole layers between amorphous silica and largely crystalline hafnia", "design": {"dopant": "Sr", "codopant": "Y", "share": 50}, "added_cations_1e14_per_cm2": {"Sr": 3.63, "Y": 3.63}, "method": "Learned potentials made this structure. NEP89 quenched the two films, and PET-MAD relaxed them, and then, with every mass set to 25 u, melted the middle of the stack at 5000 K, held it at 3200 K for 4.5 ps, cooled it to 1400 K in 9 ps and then to 100 K, and relaxed it. r²SCAN at 500 eV (PAW, Γ point, dipole correction) then relaxed it for up to 12 steps, towards 0.12 eV/Å. Atoms tagged 0 stayed where the potentials put them, and those tagged 2 moved as one body. The undoped stacks' and crystalline oxides' values were calculated beforehand in the DFT code, with the same PAW files. A threshold shift is the vacuum step of a blank, which is the same stack with a layer of HfO₂, less this stack's.", "check_against_measurements": "This method missed its check: for six elements, differences between mean shifts were 0.32 V off, where 0.25 was allowed and predicting no change gives 0.44. That supports a large change's direction, and not its size. The other quantities are unchecked. Measured with Sr alone, in other stacks: the most negative of five caps of unknown dose (Kirsch et al., Applied Physics Letters, 2008), whose shifts were 0.25 to 0.6 V in size (Sivasubramani et al., VLSI Symposium 2007). Measured with Y alone, in other stacks: −0.14 V for 0.1 nm of its oxide, and −0.22 V for 0.7 nm (Zheng et al., IEEE Transactions on Electron Devices, 2022).", "limits": "There is no silicon channel, gate metal or fixed charge, and the layer was put at the interface by hand. The potentials have no explicit long-range electrostatics. PET-MAD's energies favour large dipoles more than r²SCAN's do, so it probably exaggerates differences between layers. The slab's free faces can set its gap. The melt's height is fixed by an assumed volume for each oxide, which the added thickness mostly repeats.", "note": "This is one small glass. Its step scatters from glass to glass by 0.6 to 1.2 V, depending on the layer, so only the mean of many is a prediction. A state's shares are as the DFT code divides it among the atoms, and another division would give other shares.", "zero_of_the_shifts": "The blank only adds HfO₂ to HfO₂, which should shift nothing, yet its vacuum step lies 0.26 ± 0.05 V from that of the stack with no layer, for an unknown cause. So the zero of these shifts is unsure by about that much, and those from the blank were mostly more negative than the measured ones.", "threshold_shift_of_all_cells_V": {"mean": -0.611, "standard_error": 0.078, "cells": 128, "mean_from_the_stack_with_no_layer": -0.346}, "r2SCAN": {"vacuum_step_hafnia_less_silica_eV": -0.297, "slab_gap_eV": 4.182, "highest_filled_state_shares": {"Si": 0.02, "O": 0.95, "Hf": 0.01, "Y": 0.01, "Sr": 0.01}, "lowest_empty_state_shares": {"Si": 0.13, "O": 0.59, "Hf": 0.0, "Y": 0.26, "Sr": 0.02}, "threshold_shift_V": -1.211, "largest_force_left_eV_per_angstrom": 0.067, "dopants": {"Sr": {"effective_coordination_number": 5.64, "oxygen_bond_angstrom": 2.573, "share_of_its_oxygens_on_Si": 0.81, "share_of_its_oxygens_on_Hf": 0.38}, "Y": {"effective_coordination_number": 4.58, "oxygen_bond_angstrom": 2.229, "share_of_its_oxygens_on_Si": 0.94, "share_of_its_oxygens_on_Hf": 0.25}}, "Si_O_Si_bridges": 39, "oxygens_on_one_Si": 19, "O_O_bonds": 0}, "structure_from_the_learned_potentials": {"cell_angstrom": [10.5, 10.5, 29.0], "elements": "Si O O O O O O Si O Si O O Si O Si Si O O O O O O O Si O Si Si Si O Si O O Si O Si O O O Si Si O O O O O O Si Si O O O O O O Si Si O O O O O Si Si O O O O Si O Si O Si O Hf Hf O Hf Hf Hf O O Hf Hf O O Hf Hf O Hf O O O O O O O Hf O Hf Hf O O O Hf O O O O O O Hf O O Hf O O O Hf O O O Hf O O O Hf O Hf O O O O O O O Hf Hf O Hf Hf O O O O Y O Sr O Y O O O Sr O O Y O Y Sr O O Sr", "tags": "000101010101000101100110101010011100000101101001111000110010110010111110122221212221221211212122211112212211221111111222222112211121212112212111111111111111111111", "positions_angstrom": [[4.192, 7.309, 6.143], [10.113, 2.678, 6.819], [5.676, 0.878, 5.021], [1.611, 5.702, 10.782], [7.445, 2.252, 6.526], [2.668, 4.194, 14.44], [2.158, 2.069, 6.297], [4.344, 8.454, 15.07], [2.629, 6.923, 5.915], [10.116, 1.755, 11.244], [1.363, 6.406, 8.243], [2.03, 7.976, 10.352], [7.486, 5.762, 8.477], [6.693, 7.176, 8.364], [5.198, 10.013, 5.84], [8.15, 0.361, 9.641], [8.448, 8.192, 6.276], [7.616, 5.062, 9.946], [8.266, 9.024, 16.365], [10.499, 6.681, 5.876], [5.989, 3.708, 5.153], [3.06, 2.323, 10.739], [9.734, 8.82, 14.096], [3.377, 1.341, 7.093], [1.145, 7.245, 13.061], [1.363, 6.176, 6.616], [9.744, 9.261, 15.722], [5.959, 2.256, 5.903], [7.181, 5.29, 14.906], [1.162, 3.162, 6.979], [6.44, 9.789, 6.861], [0.46, 1.938, 12.598], [2.408, 6.521, 9.562], [9.068, 0.448, 11.026], [8.837, 1.728, 7.124], [5.156, 6.067, 5.783], [8.263, 9.516, 8.679], [6.666, 4.734, 7.523], [5.213, 7.354, 8.981], [8.139, 5.786, 13.759], [4.788, 8.552, 5.237], [2.604, 1.668, 15.009], [4.044, 6.21, 9.566], [4.737, 2.256, 7.003], [6.639, 0.448, 10.149], [1.644, 3.34, 8.535], [6.424, 5.077, 5.929], [6.039, 2.19, 12.754], [7.191, 1.458, 13.618], [4.31, 6.805, 15.192], [8.166, 4.68, 12.571], [8.926, 6.031, 7.794], [8.643, 1.626, 8.731], [3.774, 10.405, 6.509], [2.539, 3.154, 15.715], [7.895, 3.963, 11.156], [4.245, 7.67, 7.74], [7.83, 5.786, 5.428], [5.168, 8.587, 10.02], [1.404, 4.589, 6.292], [8.044, 7.265, 13.067], [9.836, 7.45, 13.189], [8.938, 6.659, 6.283], [8.978, 0.225, 6.511], [6.614, 2.996, 11.415], [2.813, 1.052, 8.59], [4.883, 1.074, 12.268], [2.009, 2.144, 9.561], [9.234, 3.091, 10.898], [1.079, 7.143, 11.441], [4.291, 9.159, 16.587], [8.029, 9.513, 7.069], [6.181, 9.771, 18.344], [9.539, 1.547, 23.552], [4.291, 9.38, 22.451], [0.792, 7.941, 23.976], [6.04, 1.545, 23.553], [0.93, 3.33, 18.523], [9.539, 6.796, 23.551], [2.839, 8.875, 14.589], [2.541, 8.263, 22.159], [7.788, 9.383, 22.455], [2.54, 6.793, 23.548], [4.337, 4.414, 20.298], [0.786, 5.5, 23.918], [0.79, 4.129, 22.45], [9.481, 5.705, 19.815], [7.785, 5.503, 23.925], [2.486, 0.581, 19.807], [0.823, 9.65, 20.351], [7.791, 2.695, 23.978], [7.789, 6.939, 20.041], [6.04, 3.015, 22.163], [0.531, 8.453, 16.431], [7.791, 7.944, 23.979], [4.289, 7.941, 23.977], [7.788, 4.133, 22.453], [2.549, 4.563, 18.42], [7.844, 8.389, 18.518], [6.024, 0.592, 19.823], [2.555, 7.306, 18.248], [2.54, 3.013, 22.158], [4.288, 2.692, 23.977], [4.366, 8.417, 18.518], [7.785, 0.254, 23.927], [9.528, 0.294, 21.968], [3.953, 3.423, 16.512], [9.529, 7.101, 18.281], [0.792, 2.691, 23.976], [2.535, 0.289, 21.966], [2.568, 5.918, 19.881], [4.249, 9.674, 20.168], [4.331, 6.948, 20.05], [4.253, 3.174, 18.646], [10.351, 0.272, 15.672], [9.745, 6.044, 14.167], [0.57, 1.682, 19.693], [0.79, 9.379, 22.451], [9.538, 8.268, 22.163], [6.035, 0.292, 21.967], [0.786, 0.25, 23.92], [4.29, 4.13, 22.45], [2.536, 5.539, 21.966], [7.775, 9.638, 20.323], [5.587, 9.135, 14.328], [6.04, 6.793, 23.552], [6.034, 5.542, 21.965], [6.068, 5.824, 19.795], [2.573, 1.982, 18.265], [0.769, 6.902, 20.085], [4.29, 0.25, 23.923], [7.919, 1.659, 19.656], [6.041, 8.266, 22.164], [4.246, 1.684, 20.128], [9.527, 5.543, 21.966], [7.609, 3.181, 18.299], [9.504, 0.429, 19.943], [9.539, 3.017, 22.163], [2.54, 1.544, 23.55], [0.728, 8.334, 18.626], [4.289, 5.499, 23.922], [9.527, 4.151, 18.369], [7.728, 4.418, 20.259], [0.792, 4.4, 20.304], [5.134, 4.811, 15.205], [9.974, 7.509, 11.488], [1.768, 6.538, 15.277], [2.288, 9.831, 18.249], [4.599, 0.178, 10.291], [5.844, 1.926, 18.222], [0.651, 1.454, 10.02], [5.073, 3.251, 13.56], [7.218, 9.544, 12.708], [9.588, 9.681, 18.453], [1.082, 3.371, 16.411], [2.071, 10.246, 16.054], [6.061, 7.268, 18.219], [2.958, 2.472, 12.931], [9.543, 2.395, 14.791], [5.986, 4.498, 18.178], [8.004, 2.389, 16.601], [6.466, 0.389, 16.118]]}, "structure_after_r2SCAN": {"cell_angstrom": [10.5, 10.5, 29.0], "elements": "Si O O O O O O Si O Si O O Si O Si Si O O O O O O O Si O Si Si Si O Si O O Si O Si O O O Si Si O O O O O O Si Si O O O O O O Si Si O O O O O Si Si O O O O Si O Si O Si O Hf Hf O Hf Hf Hf O O Hf Hf O O Hf Hf O Hf O O O O O O O Hf O Hf Hf O O O Hf O O O O O O Hf O O Hf O O O Hf O O O Hf O O O Hf O Hf O O O O O O O Hf Hf O Hf Hf O O O O Y O Sr O Y O O O Sr O O Y O Y Sr O O Sr", "tags": "000101010101000101100110101010011100000101101001111000110010110010111110122221212221221211212122211112212211221111111222222112211121212112212111111111111111111111", "positions_angstrom": [[4.192, 7.309, 6.143], [10.113, 2.678, 6.819], [5.676, 0.878, 5.021], [1.63, 5.712, 10.757], [7.445, 2.252, 6.526], [2.49, 4.306, 14.198], [2.158, 2.069, 6.297], [4.181, 8.559, 14.756], [2.629, 6.923, 5.915], [10.092, 1.745, 11.188], [1.363, 6.406, 8.243], [2.054, 7.982, 10.292], [7.486, 5.762, 8.477], [6.693, 7.176, 8.364], [5.198, 10.013, 5.84], [8.117, 0.366, 9.624], [8.448, 8.192, 6.276], [7.618, 5.082, 9.947], [8.059, 9.183, 16.01], [10.499, 6.681, 5.876], [5.989, 3.708, 5.153], [3.04, 2.36, 10.68], [9.565, 8.916, 13.799], [3.377, 1.341, 7.093], [1.052, 7.306, 12.962], [1.363, 6.176, 6.616], [9.556, 9.402, 15.417], [5.959, 2.256, 5.903], [7.122, 5.45, 14.83], [1.162, 3.162, 6.979], [6.44, 9.789, 6.861], [0.44, 1.962, 12.52], [2.432, 6.517, 9.54], [9.039, 0.442, 10.999], [8.837, 1.728, 7.124], [5.156, 6.067, 5.783], [8.263, 9.516, 8.679], [6.666, 4.734, 7.523], [5.213, 7.354, 8.981], [8.088, 5.836, 13.655], [4.788, 8.552, 5.237], [2.479, 1.788, 14.836], [4.06, 6.19, 9.545], [4.737, 2.256, 7.003], [6.6, 0.452, 10.11], [1.644, 3.34, 8.535], [6.424, 5.077, 5.929], [5.988, 2.262, 12.693], [7.153, 1.491, 13.495], [4.149, 6.92, 14.973], [8.167, 4.607, 12.585], [8.926, 6.031, 7.794], [8.643, 1.626, 8.731], [3.774, 10.405, 6.509], [2.346, 3.292, 15.483], [7.88, 3.961, 11.129], [4.245, 7.67, 7.74], [7.83, 5.786, 5.428], [5.162, 8.575, 10.027], [1.404, 4.589, 6.292], [7.98, 7.228, 12.813], [9.758, 7.487, 12.996], [8.938, 6.659, 6.283], [8.978, 0.225, 6.511], [6.562, 3.043, 11.343], [2.813, 1.052, 8.59], [4.825, 1.169, 12.216], [1.982, 2.131, 9.54], [9.204, 3.08, 10.844], [1.062, 7.165, 11.353], [4.066, 9.313, 16.248], [8.029, 9.513, 7.069], [5.947, 9.957, 18.009], [9.297, 1.76, 23.213], [4.049, 9.594, 22.112], [0.55, 8.155, 23.636], [5.798, 1.758, 23.214], [0.683, 3.518, 18.226], [9.297, 7.01, 23.212], [2.714, 9.008, 14.202], [2.299, 8.477, 21.82], [7.547, 9.596, 22.115], [2.299, 7.006, 23.209], [4.114, 4.632, 19.958], [0.545, 5.714, 23.579], [0.548, 4.343, 22.11], [9.245, 5.904, 19.478], [7.543, 5.716, 23.586], [2.25, 0.766, 19.48], [0.584, 9.851, 20.008], [7.549, 2.908, 23.639], [7.548, 7.139, 19.698], [5.798, 3.229, 21.824], [0.329, 8.582, 16.121], [7.549, 8.158, 23.64], [4.048, 8.155, 23.638], [7.547, 4.346, 22.113], [2.299, 4.766, 18.087], [7.609, 8.57, 18.182], [5.795, 0.778, 19.496], [2.314, 7.483, 17.896], [2.298, 3.226, 21.818], [4.046, 2.905, 23.638], [4.131, 8.613, 18.192], [7.543, 0.467, 23.588], [9.286, 0.507, 21.628], [3.741, 3.586, 16.279], [9.3, 7.289, 17.953], [0.551, 2.905, 23.637], [2.294, 0.502, 21.627], [2.33, 6.118, 19.544], [4.015, 9.872, 19.832], [4.097, 7.156, 19.702], [4.015, 3.347, 18.363], [10.174, 0.4, 15.353], [9.672, 6.147, 14.062], [0.313, 1.867, 19.355], [0.549, 9.593, 22.111], [9.297, 8.481, 21.824], [5.793, 0.506, 21.628], [0.545, 0.464, 23.581], [4.048, 4.344, 22.111], [2.295, 5.752, 21.626], [7.539, 9.831, 19.979], [5.457, 9.194, 14.04], [5.798, 7.007, 23.212], [5.792, 5.755, 21.626], [5.83, 6.023, 19.443], [2.336, 2.19, 17.992], [0.533, 7.106, 19.758], [4.049, 0.464, 23.583], [7.692, 1.852, 19.331], [5.799, 8.48, 21.824], [4.016, 1.87, 19.827], [9.286, 5.756, 21.627], [7.38, 3.374, 17.986], [9.262, 0.614, 19.604], [9.298, 3.231, 21.824], [2.298, 1.757, 23.211], [0.496, 8.532, 18.311], [4.048, 5.713, 23.582], [9.294, 4.355, 18.039], [7.469, 4.621, 19.903], [0.555, 4.606, 19.973], [5.088, 4.986, 15.182], [9.956, 7.502, 11.302], [1.628, 6.577, 15.2], [2.078, 10.013, 17.915], [4.558, 0.153, 10.325], [5.617, 2.13, 17.925], [0.625, 1.418, 9.962], [5.068, 3.328, 13.539], [7.238, 9.559, 12.609], [9.353, 9.869, 18.103], [0.866, 3.523, 16.121], [1.9, 10.324, 15.692], [5.826, 7.453, 17.867], [2.936, 2.605, 12.819], [9.396, 2.554, 14.557], [5.749, 4.709, 17.769], [7.803, 2.538, 16.324], [6.247, 0.573, 15.81]]}, "run_times": ["melt and quench of 2 cells with the learned potential PET-MAD, 64 runs (162 atoms): 1,998 to 7,492 s each on 4 vCPUs (AMD EPYC, Intel Xeon).", "r²SCAN relaxation, 128 runs (162 atoms): 122 to 1,138 s each on 16 vCPUs (AMD EPYC, Intel Xeon).", "HSE06 single point, 4 runs (162 atoms): 464 to 1,174 s each on 16 vCPUs (AMD EPYC, Intel Xeon)."]}